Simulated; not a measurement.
{"formula": "Cs2Cr(SO4)2·6H2O", "space_group": "P2_1/c", "property": "relaxed structure and formation energy", "method": {"name": "r²SCAN+U (U = 1 eV on Cr)", "program": "dft", "known_error": "On oxides and halides with a U in our tests, it missed measured formation enthalpies by 0.03 eV per atom and volumes by 1% on average. Its competing phases and elements may have used any of our builds. Put on one zero, their energies agreed within 0.13 meV per atom in nine of ten, but about one magnetic run in fifty ended in another state."}, "notes": ["The hull is built from a list of measured and predicted phases of these elements, in the same method. Most of those were relaxed by a learned potential and then loosely by DFT, which in a few left the potential's cell as it was.", "The energies of the metals with a U, and of O₂, F₂ and Cl₂, each have a shift that is fitted to measured formation enthalpies.", "The formation energy leaves out zero-point energy, which matters with so much hydrogen.", "A label such as H1 counts that element's sites, in the structure's order.", "The formation energy is relative to bcc Cs, Cr's fitted energy, H₂ molecules, orthorhombic S₈ and O₂'s fitted energy.", "Our list of phases has no other structure of this formula, so none was compared.", "In our tests on oxides, the gap in r²SCAN with a U missed measured ones by 0.5 eV on average, and was about as often too wide as too narrow.", "r²SCAN+U can choose the wrong magnetic order, or give one to a crystal that really has none."], "caution": "Some of these results are doubtful; see the notes after them.", "structure": {"cell": {"a": 6.326, "b": 12.876, "c": 9.513, "beta": 105.87}, "sites": [["Cs", "4e", 0.3529, 0.1455, 0.6179], ["Cr", "2a", 0, 0, 0], ["H", "4e", 0.0256, 0.6912, 0.6815], ["H", "4e", 0.0843, 0.6044, 0.7999], ["H", "4e", 0.0869, 0.1264, 0.2271], ["H", "4e", 0.31, 0.6422, 0.5321], ["H", "4e", 0.3196, 0.0966, 0.2006], ["H", "4e", 0.3338, 0.5685, 0.4058], ["S", "4e", 0.265, 0.6432, 0.1194], ["O", "4e", 0.0014, 0.1182, 0.8006], ["O", "4e", 0.0576, 0.6742, 0.1532], ["O", "4e", 0.1624, 0.1092, 0.1526], ["O", "4e", 0.2171, 0.5787, 0.9864], ["O", "4e", 0.2912, 0.5697, 0.498], ["O", "4e", 0.3896, 0.7372, 0.1007], ["O", "4e", 0.4023, 0.5814, 0.2442]], "relaxed_in": "r²SCAN+U (U = 1 eV on Cr)", "before_relaxation": {"source": "a measured one from the Crystallography Open Database", "space_group": "P2_1/c", "cell": {"a": 6.335, "b": 12.869, "c": 9.499, "beta": 106.28}, "sites": [["Cs", "4e", 0.355, 0.1449, 0.6178], ["Cr", "2a", 0, 0, 0], ["H", "4e", 0.0408, 0.6824, 0.6824], ["H", "4e", 0.0874, 0.6101, 0.7908], ["H", "4e", 0.122, 0.1312, 0.2226], ["H", "4e", 0.3033, 0.6333, 0.5322], ["H", "4e", 0.3047, 0.0965, 0.202], ["H", "4e", 0.3255, 0.5651, 0.4136], ["S", "4e", 0.2632, 0.6446, 0.1165], ["O", "4e", 0.0077, 0.1161, 0.8065], ["O", "4e", 0.0587, 0.6759, 0.1496], ["O", "4e", 0.1632, 0.1073, 0.1571], ["O", "4e", 0.214, 0.5815, 0.983], ["O", "4e", 0.2904, 0.5688, 0.497], ["O", "4e", 0.3892, 0.7373, 0.0988], ["O", "4e", 0.3982, 0.5825, 0.2403]]}}, "values": {"formation_energy_eV_per_atom": -1.462, "energy_above_hull_meV_per_atom": 31, "band_gap_eV": 2.32, "gap_is_direct": true, "least_direct_gap_eV": 2.32, "density_g_per_cm3": 2.75, "volume_Å3_per_atom": 12.02, "magnetic_order": "ferromagnetic", "kind_of_order_is_decided_in_this_method": false, "net_moment_μB_per_formula_unit": 4.0, "dimensions_of_bonding": 3, "is_polar": false, "nearest_neighbours_Å": {"H–O": 0.98, "S–O": 1.47, "Cr–O": 2.05, "Cs–O": 3.12}, "neighbours": {"Cs": "9 O at 3.12 to 3.57 Å [2 more O at 3.86 to 3.92 Å]", "Cr": "6 O (2 at 2.05, 2 at 2.08 and 2 at 2.43 Å) [CrO₆ octahedron, uneven bonds, angles 86 to 94°]", "H1, H2 and H3": "1 O at 0.98 Å, facing 1 O at 1.76 to 1.77 Å (O–H···O 172 to 176°)", "H4, H5 and H6": "1 O at 0.98 to 0.99 Å, facing 1 O at 1.70 to 1.72 Å (O–H···O 170 to 173°)", "S": "4 O (1 at 1.47, 1 at 1.48 and 2 at 1.49 Å)", "O1": "2 H at 0.98 Å (106° apart), 1 Cr at 2.43 Å and 1 Cs at 3.19 Å", "O2 and O7": "1 S at 1.49 Å and 1 Cs at 3.14 Å", "O3": "2 H at 0.98 and 0.99 Å (109° apart), 1 Cr at 2.08 Å and 1 Cs at 3.43 Å", "O4": "1 S at 1.47 Å and 3 Cs (1 at 3.17, 1 at 3.26 and 1 at 3.57 Å)", "O5": "2 H at 0.98 and 0.99 Å (106° apart) and 1 Cr at 2.05 Å", "O6": "1 S at 1.48 Å and 2 Cs at 3.12 and 3.20 Å"}, "shortest_distances_of_other_pairs_Å": {"Cs–S": 3.73}, "lowest_mixture_of_other_formulas": [{"formula": "CsCr(SO4)2·12H2O", "space_group": "Pa-3", "share_of_atoms": 0.688, "formation_energy_eV_per_atom": -1.314, "structure_is_from": "the Materials Project"}, {"formula": "Cs2SO4", "space_group": "Pnma", "share_of_atoms": 0.163, "formation_energy_eV_per_atom": -2.128, "structure_is_from": "the Materials Project"}, {"formula": "Cr(OH)3", "space_group": "R-3", "share_of_atoms": 0.1, "formation_energy_eV_per_atom": -1.577, "structure_is_by_analogy": true}, {"formula": "CsCr(SO4)2", "space_group": "C2/m", "share_of_atoms": 0.043, "formation_energy_eV_per_atom": -1.935, "structure_is_by_analogy": true}, {"formula": "S", "share_of_atoms": 0.005}], "energy_above_that_mixture_meV_per_atom": 31}, "measured": ["Measured at an unlisted temperature: a = 6.335 Å, b = 12.869 Å, c = 9.499 Å and β = 106.28° (Dobe et al., Journal of the American Chemical Society, 2004; COD 4113285). The relaxed volume is 0.3% larger. In the measured cell, the relaxed fractional coordinates put every atom but H within 0.07 Å of its measured place, and every H within 0.25 Å. A measured place of H is often rough, above all where it was found with X-rays, which hardly see H and put it too near the atom that it is bonded to.", "Measured: volume 11.90 Å³/atom (100 K, diffraction).", "Measured: volume 11.99 Å³/atom (293 K, diffraction)."], "notes_on_the_results": {"notes": ["DFT reaches this structure both by itself and after a learned potential has taken the relaxation's first steps. No distortion of lower symmetry was looked for, except any that an order of spins or orbitals brings, so the crystal may be unstable against one.", "The lowest orders that were compared lie within 1 meV per magnetic atom of each other, so in this method the crystal would order only below about 10 K, if at all, unless other pairs of spins couple more strongly.", "The relaxed crystal is itself among the listed phases, and the Materials Project or the COD lists a sample in its space group.", "The magnetic order is undecided, since the lowest states are too close to rank with confidence.", "Occupations of the d shells' natural orbitals, out of 1 for each spin, with U = 1 eV on Cr: Cr, majority 0.99 × 2, 0.98, 0.97, 0.20 and minority 0.14, 0.08, 0.04, 0.03, 0.02.", "The electrons with a U may settle in several states, and this is the lowest that a search found in this cell.", "The band gap is direct, at Γ. Both edges of the gap belong to the majority spin."]}, "run_times": {"relaxation_and_ground_state": ["The learned potential PET-OMat, first guess at the structure, which DFT may not use (62 atoms): 22 s on 4 vCPUs (AMD EPYC).", "r²SCAN+U single point, 18 runs (spin-polarised): from 11 s (62 atoms, 12 k-points) to 5.1 min (124 atoms, 24 k-points) on 16 vCPUs, summing to 16 min.", "r²SCAN+U search for the lowest filling of the orbitals, 3 runs (62 atoms, 6 k-points, spin-polarised, light settings): 15 to 29 s each on 16 vCPUs, summing to 67 s.", "r²SCAN+U relaxation, 2 runs (62 atoms, 12 k-points, spin-polarised, 7 steps): 65 s to 1.7 min each on 16 vCPUs (Intel Xeon).", "r²SCAN+U single point with band energies, 2 runs (62 atoms, 48 k-points, spin-polarised): 57 s (bands at 16 k-points) and 2.9 min (bands at 68 k-points) on 16 vCPUs (Intel Xeon).", "Together these used 6.3 vCPU-hours."]}}